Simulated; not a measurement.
{"formula": "Ti2W2Mn", "space_group": "I4/mmm", "property": "relaxed structure and formation energy", "method": {"name": "r²SCAN", "program": "our DFT code", "known_error": "On magnetic metals in our tests, it missed measured formation enthalpies by 0.08 eV per atom and volumes by 2% on average. Its competing phases and elements may have used any of our builds. Put on one zero, their energies agreed within 0.13 meV per atom in nine of ten, but about one magnetic run in fifty ended in another state."}, "notes": ["A learned potential took the relaxation's first steps, and DFT finished it. No distortion of lower symmetry was looked for, except any that an order of spins or orbitals brings, so the crystal may be unstable against one.", "The values with spin–orbit coupling rest on a further run, with no atom moved and the spins started along c. All the others leave it out. In our tests on six compounds, our DFT code and VASP differed by 0.01 eV per atom on average in the coupling's effect on the formation energy.", "The hull is built from a list of measured and predicted phases of these elements, in the same method. Most of those were relaxed by a learned potential and then loosely by DFT, which in a few left the potential's cell as it was.", "In our tests the cohesive energies of 22 transition metals missed by 0.4 eV per atom on average, and a compound carries its elements' errors in proportion.", "The states at the Fermi level are averaged over about 0.1 eV.", "The formation energy is relative to ω-Ti (lower in r²SCAN than its usual form), bcc W and antiferromagnetic δ-Mn (lower in r²SCAN than its usual form).", "Our list of phases has no other structure of this formula, so none was compared.", "r²SCAN can give a metal moments that are too large, or that the real one lacks, and can choose the wrong order."], "values": {"formation_energy_eV_per_atom": -0.053, "energy_above_hull_meV_per_atom": 39, "cohesive_energy_eV_per_atom": 5.76, "band_gap_eV": 0.0, "states_at_fermi_level_per_eV_per_atom": 0.99, "unenhanced_sommerfeld_coefficient_mJ_per_K2_per_mol_of_atoms": 2.32, "density_g_per_cm3": 11.09, "volume_Å3_per_atom": 15.53, "magnetic_order": "ferromagnetic", "kind_of_order_is_decided_in_this_method": true, "net_moment_μB_per_formula_unit": 1.8, "formation_energy_with_spin_orbit_eV_per_atom": -0.042, "band_gap_with_spin_orbit_eV": 0.0, "states_at_fermi_level_with_spin_orbit_per_eV_per_atom": 0.99, "dimensions_of_bonding": 3, "is_polar": false, "nearest_neighbours_Å": {"W–W": 2.69, "Ti–Mn": 2.71}, "neighbours": {"Ti": "4 Mn at 2.71 Å, 5 W (4 at 2.75 and 1 at 3.13 Å) and 5 Ti (1 at 3.07 and 4 at 3.15 Å)", "W": "8 W (4 at 2.69 and 4 at 3.15 Å), 5 Ti (4 at 2.75 and 1 at 3.13 Å) and 1 Mn at 3.16 Å", "Mn": "8 Ti at 2.71 Å, 4 Mn at 3.15 Å and 2 W at 3.16 Å"}, "lowest_mixture_of_other_formulas": [{"formula": "TiW4", "space_group": "R-3m", "share_of_atoms": 0.5, "formation_energy_eV_per_atom": -0.085, "structure_is_from": "our own calculations"}, {"formula": "TiMn", "space_group": "Pm-3m", "share_of_atoms": 0.4, "formation_energy_eV_per_atom": -0.124, "structure_is_by_analogy": true}, {"formula": "Ti", "share_of_atoms": 0.1}], "energy_above_that_mixture_meV_per_atom": 39}, "structure": {"cell": {"a": 3.15, "c": 15.643}, "sites": [["Ti", "4e", 0, 0, 0.4018], ["W", "4e", 0, 0, 0.2017], ["Mn", "2a", 0, 0, 0]], "relaxed_in": "r²SCAN", "before_relaxation": {"source": "a calculated one from the Alexandria database", "space_group": "I4/mmm", "cell": {"a": 3.12, "c": 15.489}, "sites": [["Ti", "4e", 0, 0, 0.4076], ["W", "4e", 0, 0, 0.2014], ["Mn", "2a", 0, 0, 0]]}}, "run_times": {"relaxation_and_ground_state": ["The learned potential PET-OMat, first guess at the structure, which DFT may not use (5 atoms): 6 s on 4 vCPUs (AMD EPYC).", "Our DFT code, r²SCAN single point, 2 runs (5 atoms, spin-polarised): 23 s (128 k-points) and 31 s (512 k-points, light settings) on 4 vCPUs (AMD EPYC).", "Our DFT code, r²SCAN relaxation (5 atoms, 576 k-points, spin-polarised, 10 steps): 40 s on 4 vCPUs (AMD EPYC).", "Our DFT code, r²SCAN relaxation, 5 runs (spin-polarised): from 12 s (5 atoms, 1,152 k-points, 4 steps) to 62 s (20 atoms, 144 k-points, 6 steps) on 16 vCPUs (AMD EPYC), summing to 2.2 min.", "Our DFT code, r²SCAN single point, 5 runs (spin-polarised): from 9 s (5 atoms, 512 k-points, light settings) to 21 s (10 atoms, 256 k-points, light settings) on 4 vCPUs (AMD EPYC), summing to 73 s.", "Our DFT code, r²SCAN single point, 4 runs (spin-polarised): from 9 s (10 atoms, 576 k-points) to 25 s (20 atoms, 144 k-points, light settings) on 16 vCPUs (AMD EPYC), summing to 63 s.", "Our DFT code, r²SCAN single point with band energies (5 atoms, 1,152 k-points, bands at 255 k-points, spin-polarised): 11 s on 16 vCPUs (AMD EPYC).", "Our DFT code, r²SCAN single point with density of states (5 atoms, 243 k-points, 1,944-point k-mesh for the density of states, spin-polarised): 12 s on 4 vCPUs (AMD EPYC).", "Our DFT code, r²SCAN+SOC single point with density of states (5 atoms, 243 k-points, 1,944-point k-mesh for the density of states): 16 s on 16 vCPUs (AMD EPYC).", "Together these used 72 vCPU-minutes."]}}